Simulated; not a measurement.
{"formula": "La5Ni2Au5", "space_group": "C2/m", "property": "electric field gradients and quadrupole couplings", "method": {"name": "r²SCAN", "program": "our DFT code", "known_error": "These runs use's own PAW data, which differ from the ground state's."}, "notes": ["The gradients are for atoms at rest. Vzz is the tensor's principal value of largest size. A coupling is the size of eQVzz/h, for the isotope's tabulated quadrupole moment Q (Stone, IAEA, INDC(NDS)-0833, 2021). A site's number counts its element's sites in the structure's order.", "Spin–orbit coupling is left out, which can move the gradients at and beside Au. In our tests it moved some heavy elements' by next to nothing, and Bi's in Bi₂Se₃ by over half.", "At La1, La2, La3 and Ni, a coarser mesh of k-points may change the gradient by up to a quarter, or by 0.04 × 10²¹ V/m² where it is small."], "caution": "Some of these results are doubtful; see the notes after them.", "values": {"sites": {"La1": {"Vzz_1e21_V_per_m2": -3.31, "asymmetry": 0.44, "isotope": "139La", "quadrupole_coupling_size_MHz": 16.5, "highest_NQR_line_MHz": 3.46}, "La2": {"Vzz_1e21_V_per_m2": 4.82, "asymmetry": 0.5, "isotope": "139La", "quadrupole_coupling_size_MHz": 24.0, "highest_NQR_line_MHz": 5.01}, "La3": {"Vzz_1e21_V_per_m2": -6.03, "asymmetry": 0.53, "isotope": "139La", "quadrupole_coupling_size_MHz": 30.0, "highest_NQR_line_MHz": 6.24}, "Ni": {"Vzz_1e21_V_per_m2": 6.0, "asymmetry": 0.89, "isotope": "61Ni", "quadrupole_coupling_size_MHz": 23.5, "highest_NQR_line_MHz": 13.2}, "Au1": {"Vzz_1e21_V_per_m2": -14.8, "asymmetry": 0.03, "Vzz_axis": "at 19° to its shortest bond (to Au)", "isotope": "197Au", "quadrupole_coupling_size_MHz": 196, "highest_NQR_line_MHz": 97.9}, "Au2": {"Vzz_1e21_V_per_m2": 24.4, "asymmetry": 0.33, "Vzz_axis": "at 89° to its shortest bond (to Ni)", "isotope": "197Au", "quadrupole_coupling_size_MHz": 323, "highest_NQR_line_MHz": 164}, "Au3": {"Vzz_1e21_V_per_m2": -31.3, "asymmetry": 0.09, "Vzz_axis": "towards a neighbouring Ni", "isotope": "197Au", "quadrupole_coupling_size_MHz": 414, "highest_NQR_line_MHz": 207}}}, "structure": {"cell": {"a": 16.739, "b": 4.026, "c": 11.945, "beta": 132.66}, "sites": [["La", "2a", 0, 0, 0], ["La", "4i", 0.1034, 0, 0.4049], ["La", "4i", 0.1949, 0, 0.8116], ["Ni", "4i", 0.3726, 0, 0.7476], ["Au", "2d", 0, 0.5, 0.5], ["Au", "4i", 0.2526, 0, 0.3246], ["Au", "4i", 0.4252, 0, 0.1363]], "relaxed_in": "r²SCAN", "starting_structure": "a calculated one from the Alexandria database"}, "ground_state": {"method": "r²SCAN", "program": "our DFT code", "energy_above_hull_meV_per_atom": 43, "magnetic_order": "none"}, "notes_on_the_results": {"notes": ["By Löwdin's projections in our DFT code, Au1's d orbitals hold 9.66 electrons, and dxy + dx²−y² − (dxz + dyz)/2 − dz² is 0.00, with z along the axis of Vzz; Au2's d orbitals hold 9.58 electrons, and dxy + dx²−y² − (dxz + dyz)/2 − dz² is +0.01, with z along the axis of Vzz; Au3's d orbitals hold 9.58 electrons, and dxy + dx²−y² − (dxz + dyz)/2 − dz² is +0.03, with z along the axis of Vzz. These counts move charge from anions to cations, so they compare only between sites with like neighbours, and to about 0.03 electron. A positive imbalance makes Vzz more positive, but uneven p orbitals, which aren't counted, often outweigh it.", "The gradient at Au1, Au2 and Au3 is less sure than the known error says. Those of linear gold(I) were 11 to 38% too small, and those of square-planar gold(III) up to 1.9 mm/s off, most of all where the measured one is near zero.", "The gradient at Ni is less sure than the known error says. In our repeats of gradients over 0.3 × 10²¹ V/m² that passed our other checks, our DFT code's and VASP's sizes differed by over a quarter at 17 of 48 sites of Ni, against 4% of the sites of most other elements.", "Where the asymmetry is near 1, Vzz's sign and axis say little."]}, "run_times": {"this_property": ["Our DFT code, r²SCAN single point with electric field gradients (12 atoms, 640 k-points): 33 s on 16 vCPUs (Intel Xeon).", "Our DFT code, r²SCAN single point with electric field gradients on a coarser k-mesh as a check (12 atoms, 288 k-points): 3.8 min on 4 vCPUs (Intel Xeon).", "Our DFT code, r²SCAN single point (12 atoms, 288 k-points): 36 s on 16 vCPUs (AMD EPYC).", "Together these used 34 vCPU-minutes."]}}